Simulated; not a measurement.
{"formula": "Cs3LaI6", "space_group": "P4_2/m", "property": "effective masses", "method": {"name": "r²SCAN+rVV10 without spin–orbit coupling or phonons, as the bare bands' conductivity masses, averaged over each edge's carriers at 300 K", "program": "The DFT code and BoltzTraP2 26.3.1"}, "notes": ["A carrier's mass is the harmonic mean over directions.", "The distance to the next band is the least at one k-point, among the states within 0.1 eV of the edge.", "A density-of-states mass gives the effective density of states at 300 K, and can lie under the conductivity mass where a band isn't parabolic.", "Spin–orbit coupling on its heavy atoms can change the masses markedly.", "Values are capped at 50 mₑ. A heavier mass is only rough, and the interpolation's noise can make it far too light.", "Coordinates of k are in the reciprocal axes of the conventional cell.", "The remaining notes are on the crystal's structure and ground state.", "The gap of a halide in r²SCAN+rVV10 is typically 25 to 35% too narrow, by our tests.", "With spin–orbit coupling a gap in r²SCAN+rVV10 is usually too narrow, so it needn't be nearer the real one than the gap without."], "caution": "Some of these results are doubtful; see the notes after them.", "values": {"electron_mass_mₑ": "over 50", "electron_masses_by_direction_mₑ": {"in the ab plane": "over 50", "along c": "over 50"}, "electron_density_of_states_mass_mₑ": 31, "effective_density_of_conduction_states_at_300_K_per_cm3": 4.3e+21, "conduction_bottom_at": "Γ", "distance_to_the_next_conduction_band_eV": 0.0, "hole_mass_mₑ": 10, "hole_masses_by_direction_mₑ": {"in the ab plane": 9.7, "along c": 11}, "hole_density_of_states_mass_mₑ": 11, "effective_density_of_valence_states_at_300_K_per_cm3": 9.5e+20, "valence_top_at": "near k = (0.44, 0.22, 0.44)", "distance_to_the_next_valence_band_eV": 0.0}, "structure": {"cell": {"a": 10.542, "c": 8.645}, "sites": [["Cs", "2a", 0, 0, 0], ["Cs", "4j", 0.4062, 0.2314, 0], ["La", "2c", 0, 0.5, 0], ["I", "4j", 0.2891, 0.5748, 0], ["I", "8k", 0.0675, 0.2965, 0.2557]], "relaxed_in": "r²SCAN+rVV10", "starting_structure": "a calculated one from the Materials Project"}, "ground_state": {"method": "r²SCAN+rVV10", "program": "dft", "energy_above_hull_meV_per_atom": 0, "magnetic_order": "none"}, "notes_on_the_results": {"notes": ["Electrons, whose edge lies at Γ: 650 mₑ in the ab plane and 96 along c, with a harmonic mean of 220. Their density-of-states mass, with all bands and valleys, is 31.0 mₑ. At the edge's own wavevector, the next band lies 0.01 eV higher. Among the states within 0.1 eV of the edge, that vertical distance falls to zero.", "With spin–orbit coupling the conduction bottom is at X, so the electrons' masses may differ from these.", "With spin–orbit coupling the valence top is at Γ, so the holes' masses may differ from these.", "The remaining notes are on the crystal's structure and ground state.", "The ground state's band edges weren't searched for again with spin–orbit coupling, so its gap with that may be too wide."], "on_the_method": {"known_error": "We have no test on bands as narrow as its electrons' and holes', whose masses depend strongly on the functional, and whose real carriers often hop as small polarons."}}, "run_times": {"this_property": ["r²SCAN+rVV10 single point with band energies, 6 runs (20 atoms, 3×3×3 k-mesh): from 9 s (bands at 12 k-points) to 2.4 min (bands at 320 k-points) on 16 vCPUs (AMD EPYC), summing to 7.2 min.", "BoltzTraP2, band interpolation and Boltzmann transport (20 atoms, 33 bands, 279 irreducible k-points): 5 s on 4 vCPUs (AMD EPYC).", "Together these used 1.9 vCPU-hours."]}}